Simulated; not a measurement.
{"material": "amorphous SiO₂/largely crystalline HfO₂ with an oxide layer of 50% Ho and 50% Lu", "family": "dipole layers between amorphous silica and largely crystalline hafnia", "design": {"dopant": "Lu", "codopant": "Ho", "share": 50}, "added_cations_1e14_per_cm2": {"Ho": 3.63, "Lu": 3.63}, "method": "Learned potentials made this structure. NEP89 quenched the two films, and PET-MAD relaxed them, and then, with every mass set to 25 u, melted the middle of the stack at 5000 K, held it at 3200 K for 4.5 ps, cooled it to 1400 K in 9 ps and then to 100 K, and relaxed it. r²SCAN in our DFT code at 500 eV (PAW, Γ point, dipole correction) then relaxed it for up to 12 steps, towards 0.12 eV/Å. Atoms tagged 0 stayed where the potentials put them, and those tagged 2 moved as one body. The undoped stacks' and crystalline oxides' values were calculated beforehand in our DFT code, with the same PAW files. A threshold shift is the vacuum step of a blank, which is the same stack with a layer of HfO₂, less this stack's. The learned potential is poor for open 4f shells, so it melted Y in place of Ho, and only the DFT relaxation tells the two apart. There Ho is trivalent, with its 4f electrons held in the core, so their levels are left out of the gap.", "check_against_measurements": "This method missed its check: for six elements, differences between mean shifts were 0.32 V off, where 0.25 was allowed and predicting no change gives 0.44. That supports a large change's direction, and not its size. The other quantities are unchecked. No measured shift was compared for Ho. No measured shift was compared for Lu.", "limits": "There is no silicon channel, gate metal or fixed charge, and the layer was put at the interface by hand. The potentials have no explicit long-range electrostatics. PET-MAD's energies favour large dipoles more than r²SCAN's do, so it probably exaggerates differences between layers. The slab's free faces can set its gap. The melt's height is fixed by an assumed volume for each oxide, which the added thickness mostly repeats.", "note": "This is one small glass. Its step scatters from glass to glass by 0.6 to 1.2 V, depending on the layer, so only the mean of many is a prediction. A state's shares are as our DFT code divides it among the atoms, and another division would give other shares.", "caution": "Some of these results are doubtful; see the notes after them.", "zero_of_the_shifts": "The blank only adds HfO₂ to HfO₂, which should shift nothing, yet its vacuum step lies 0.26 ± 0.05 V from that of the stack with no layer, for an unknown cause. So the zero of these shifts is unsure by about that much, and those from the blank were mostly more negative than the measured ones. This layer's mean shift is negative from the blank and positive from the stack with no layer, so the calculation doesn't show which way it moves a threshold.", "threshold_shift_of_all_cells_V": {"mean": -0.219, "standard_error": 0.072, "cells": 128, "mean_from_the_stack_with_no_layer": 0.046}, "r2SCAN": {"vacuum_step_hafnia_less_silica_eV": -1.299, "slab_gap_eV": 4.412, "highest_filled_state_shares": {"Si": 0.0, "O": 0.94, "Hf": 0.03, "Ho": 0.02, "Lu": 0.01}, "lowest_empty_state_shares": {"Si": 0.0, "O": 0.39, "Hf": 0.61, "Ho": 0.0, "Lu": 0.0}, "threshold_shift_V": -0.553, "largest_force_left_eV_per_angstrom": 0.042, "dopants": {"Ho": {"effective_coordination_number": 4.98, "oxygen_bond_angstrom": 2.247, "share_of_its_oxygens_on_Si": 0.25, "share_of_its_oxygens_on_Hf": 0.7}, "Lu": {"effective_coordination_number": 4.58, "oxygen_bond_angstrom": 2.148, "share_of_its_oxygens_on_Si": 0.44, "share_of_its_oxygens_on_Hf": 0.44}}, "Si_O_Si_bridges": 44, "oxygens_on_one_Si": 8, "O_O_bonds": 0}, "structure_from_the_learned_potentials": {"cell_angstrom": [10.5, 10.5, 29.0], "elements": "Si Si Si O O O O O Si O O O O O O O O O Si O Si O O O Si O O O O O Si O Si O O Si Si O Si Si Si O O O Si O O O Si O O Si O Si Si O O O O O O O O Si O O O Si Si O Si Si Hf O O Hf Hf O Hf O O O O O O Hf O Hf O Hf Hf O O Hf Hf O O O O Hf O O Hf O O O O Hf Hf Hf O Hf O O O O O Hf O O O O O Hf O Hf Hf O Hf O O O Hf O Hf O O O O O Hf O O O Ho O O Ho Lu O O Ho O Lu O Ho O Lu O O O O O Lu", "tags": "10100011001001011011010010101011010110001111011001101101000110010101100012212221222112122222121212221112112111221111212111212122111122222121112111111111111111111111", "positions_angstrom": [[5.809, 9.298, 10.682], [5.356, 6.507, 5.818], [5.536, 1.595, 9.156], [4.18, 5.397, 5.657], [1.628, 4.806, 5.585], [1.114, 8.47, 7.752], [7.431, 9.952, 13.716], [3.032, 3.348, 11.752], [8.049, 5.33, 6.03], [6.78, 2.412, 8.482], [1.221, 2.154, 13.217], [6.089, 2.103, 5.966], [2.906, 4.525, 7.881], [3.327, 0.832, 12.466], [0.042, 10.028, 5.953], [0.041, 4.621, 11.669], [4.579, 9.2, 11.746], [6.75, 5.894, 5.224], [3.024, 5.56, 9.17], [9.981, 8.174, 16.159], [1.043, 8.726, 6.16], [5.56, 8.045, 9.683], [2.514, 9.02, 5.6], [9.442, 9.755, 8.286], [0.562, 2.011, 9.398], [4.476, 9.098, 7.504], [1.907, 9.132, 12.486], [7.927, 3.803, 6.538], [0.219, 7.215, 11.833], [8.487, 1.21, 6.735], [10.075, 3.944, 10.267], [1.598, 1.425, 10.522], [0.017, 8.71, 8.91], [1.899, 5.943, 13.21], [3.513, 2.834, 5.944], [3.409, 9.739, 12.754], [2.222, 1.939, 11.985], [0.571, 7.324, 5.499], [4.574, 1.642, 6.317], [4.758, 7.742, 8.338], [6.896, 0.275, 14.981], [9.631, 2.351, 10.232], [5.866, 0.168, 9.831], [3.756, 9.265, 14.251], [0.358, 5.767, 5.938], [5.011, 2.516, 10.349], [0.635, 9.297, 10.259], [5.62, 6.753, 7.4], [9.351, 6.058, 8.464], [0.88, 3.621, 9.308], [8.991, 4.914, 9.555], [4.083, 9.208, 5.923], [4.276, 5.014, 10.06], [1.122, 5.869, 11.786], [9.804, 0.37, 7.157], [9.669, 7.395, 9.271], [4.896, 7.964, 5.199], [0.142, 5.61, 7.559], [4.504, 1.344, 7.922], [5.446, 4.292, 12.345], [1.903, 5.87, 10.338], [0.369, 1.413, 7.862], [4.37, 0.25, 5.499], [4.478, 3.812, 11.145], [9.456, 5.36, 5.203], [2.806, 1.659, 16.257], [3.315, 7.041, 8.504], [0.489, 8.802, 11.798], [8.121, 8.897, 12.71], [8.207, 6.273, 7.35], [3.06, 4.377, 6.258], [7.349, 2.369, 6.946], [8.602, 3.288, 15.893], [9.884, 5.268, 23.745], [6.387, 8.075, 23.801], [8.127, 10.401, 19.661], [1.138, 9.226, 23.37], [9.886, 0.018, 23.746], [8.135, 3.976, 23.374], [1.419, 3.549, 18.527], [1.136, 7.756, 21.979], [1.134, 5.232, 21.787], [2.885, 5.269, 23.741], [4.202, 9.051, 17.671], [8.788, 4.027, 17.801], [2.886, 1.393, 22.271], [4.697, 6.517, 18.083], [8.138, 9.225, 23.374], [6.383, 2.826, 23.801], [6.385, 1.389, 22.276], [1.135, 3.976, 23.369], [8.133, 2.505, 21.988], [8.147, 1.492, 18.332], [2.887, 6.642, 22.271], [8.184, 5.219, 19.546], [4.644, 10.482, 21.788], [6.383, 9.19, 19.455], [2.887, 8.079, 23.796], [4.641, 5.233, 21.789], [4.636, 3.976, 23.371], [6.563, 3.981, 19.603], [2.846, 6.116, 19.929], [1.166, 10.101, 19.729], [8.136, 7.755, 21.985], [9.853, 9.123, 19.93], [6.527, 3.156, 16.608], [8.135, 5.229, 21.791], [2.847, 7.574, 18.118], [9.832, 7.812, 18.324], [2.841, 2.122, 18.213], [4.638, 7.757, 21.983], [9.884, 1.39, 22.274], [2.942, 8.956, 19.882], [6.32, 9.703, 16.08], [0.849, 6.3, 17.944], [6.453, 6.389, 20.181], [8.135, 10.48, 21.791], [6.225, 2.421, 18.43], [6.385, 5.266, 23.748], [9.88, 1.154, 20.187], [5.62, 5.856, 14.622], [9.85, 3.947, 20.04], [1.134, 10.482, 21.787], [10.018, 2.502, 18.612], [9.889, 8.078, 23.797], [4.606, 10.15, 19.63], [4.64, 9.226, 23.372], [1.134, 2.505, 21.98], [0.97, 5.177, 19.654], [4.712, 1.026, 18.058], [6.326, 1.128, 20.15], [9.888, 6.482, 20.084], [6.387, 6.64, 22.275], [4.636, 2.507, 21.982], [9.885, 6.641, 22.273], [6.386, 0.016, 23.75], [2.887, 0.019, 23.74], [2.596, 7.124, 16.12], [2.884, 2.828, 23.795], [5.587, 1.218, 14.724], [4.841, 5.267, 19.624], [2.9, 1.086, 20.036], [9.886, 2.828, 23.798], [8.135, 6.671, 18.088], [6.401, 8.048, 17.617], [9.677, 9.438, 12.514], [10.286, 2.159, 16.42], [5.346, 3.491, 14.768], [1.459, 3.064, 15.062], [4.266, 3.526, 18.669], [1.159, 8.867, 18.071], [0.553, 6.477, 15.529], [7.259, 9.058, 11.336], [7.044, 5.58, 13.187], [10.257, 4.492, 15.297], [9.835, 10.416, 16.433], [7.62, 3.924, 14.269], [3.608, 6.298, 14.5], [0.973, 0.942, 18.226], [8.517, 9.414, 17.857], [8.198, 1.125, 15.484], [8.068, 7.382, 13.205], [3.272, 4.267, 15.047], [4.209, 10.447, 15.961]]}, "structure_after_r2SCAN": {"cell_angstrom": [10.5, 10.5, 29.0], "elements": "Si Si Si O O O O O Si O O O O O O O O O Si O Si O O O Si O O O O O Si O Si O O Si Si O Si Si Si O O O Si O O O Si O O Si O Si Si O O O O O O O O Si O O O Si Si O Si Si Hf O O Hf Hf O Hf O O O O O O Hf O Hf O Hf Hf O O Hf Hf O O O O Hf O O Hf O O O O Hf Hf Hf O Hf O O O O O Hf O O O O O Hf O Hf Hf O Hf O O O Hf O Hf O O O O O Hf O O O Ho O O Ho Lu O O Ho O Lu O Ho O Lu O O O O O Lu", "tags": "10100011001001011011010010101011010110001111011001101101000110010101100012212221222112122222121212221112112111221111212111212122111122222121112111111111111111111111", "positions_angstrom": [[5.952, 9.271, 10.604], [5.356, 6.507, 5.818], [5.557, 1.568, 9.137], [4.18, 5.397, 5.657], [1.628, 4.806, 5.585], [1.114, 8.47, 7.752], [7.459, 10.016, 13.407], [3.043, 3.338, 11.666], [8.049, 5.33, 6.03], [6.78, 2.412, 8.482], [1.271, 2.067, 13.078], [6.089, 2.103, 5.966], [2.906, 4.525, 7.881], [3.425, 0.806, 12.302], [0.042, 10.028, 5.953], [0.047, 4.622, 11.641], [4.758, 9.178, 11.703], [6.75, 5.894, 5.224], [3.038, 5.557, 9.147], [10.214, 8.306, 15.849], [1.043, 8.726, 6.16], [5.608, 8.011, 9.649], [2.514, 9.02, 5.6], [9.442, 9.755, 8.286], [0.577, 2.013, 9.374], [4.476, 9.098, 7.504], [2.052, 9.078, 12.374], [7.927, 3.803, 6.538], [0.284, 7.216, 11.803], [8.487, 1.21, 6.735], [10.078, 3.927, 10.25], [1.673, 1.394, 10.404], [0.017, 8.71, 8.91], [1.964, 5.901, 13.131], [3.513, 2.834, 5.944], [3.538, 9.726, 12.634], [2.288, 1.892, 11.862], [0.571, 7.324, 5.499], [4.574, 1.642, 6.317], [4.758, 7.742, 8.338], [7.051, 0.348, 14.708], [9.665, 2.33, 10.242], [5.956, 0.145, 9.769], [3.864, 9.282, 14.134], [0.358, 5.767, 5.938], [5.019, 2.473, 10.328], [0.702, 9.291, 10.218], [5.62, 6.753, 7.4], [9.351, 6.058, 8.464], [0.874, 3.624, 9.278], [8.989, 4.904, 9.549], [4.083, 9.208, 5.923], [4.307, 5.013, 10.011], [1.146, 5.848, 11.738], [9.804, 0.37, 7.157], [9.672, 7.391, 9.277], [4.896, 7.964, 5.199], [0.142, 5.61, 7.559], [4.504, 1.344, 7.922], [5.479, 4.284, 12.246], [1.913, 5.847, 10.297], [0.369, 1.413, 7.862], [4.37, 0.25, 5.499], [4.494, 3.794, 11.074], [9.456, 5.36, 5.203], [2.976, 1.744, 15.956], [3.315, 7.041, 8.504], [0.599, 8.792, 11.749], [8.25, 8.911, 12.554], [8.207, 6.273, 7.35], [3.06, 4.377, 6.258], [7.349, 2.369, 6.946], [8.776, 3.365, 15.575], [10.086, 5.377, 23.398], [6.59, 8.184, 23.454], [8.326, 10.5, 19.319], [1.34, 9.335, 23.023], [10.088, 0.127, 23.4], [8.337, 4.084, 23.027], [1.612, 3.629, 18.193], [1.338, 7.865, 21.632], [1.337, 5.34, 21.44], [3.087, 5.377, 23.394], [4.41, 9.126, 17.405], [8.953, 4.118, 17.481], [3.088, 1.501, 21.924], [4.934, 6.594, 17.743], [8.34, 9.334, 23.027], [6.585, 2.934, 23.455], [6.587, 1.498, 21.929], [1.338, 4.085, 23.022], [8.336, 2.613, 21.641], [8.343, 1.58, 17.987], [3.089, 6.751, 21.924], [8.38, 5.319, 19.196], [4.847, 10.59, 21.442], [6.588, 9.292, 19.133], [3.089, 8.187, 23.45], [4.844, 5.341, 21.442], [4.839, 4.085, 23.024], [6.761, 4.083, 19.266], [3.038, 6.21, 19.562], [1.366, 10.18, 19.404], [8.339, 7.864, 21.638], [10.038, 9.23, 19.609], [6.722, 3.231, 16.304], [8.337, 5.338, 21.444], [3.077, 7.646, 17.831], [10.018, 7.917, 17.999], [3.032, 2.217, 17.9], [4.841, 7.865, 21.636], [10.086, 1.498, 21.927], [3.16, 9.053, 19.612], [6.506, 9.79, 15.826], [0.952, 6.329, 17.583], [6.654, 6.493, 19.831], [8.338, 10.588, 21.444], [6.411, 2.512, 18.118], [6.588, 5.375, 23.401], [10.082, 1.261, 19.846], [5.809, 5.904, 14.401], [10.046, 4.047, 19.702], [1.337, 10.59, 21.44], [10.208, 2.594, 18.28], [10.091, 8.186, 23.45], [4.805, 10.235, 19.316], [4.842, 9.335, 23.025], [1.336, 2.614, 21.633], [1.149, 5.268, 19.303], [4.899, 1.117, 17.738], [6.528, 1.233, 19.814], [10.088, 6.59, 19.748], [6.59, 6.748, 21.928], [4.839, 2.615, 21.635], [10.088, 6.75, 21.926], [6.589, 0.125, 23.403], [3.09, 0.127, 23.393], [2.768, 7.154, 15.877], [3.086, 2.937, 23.448], [5.742, 1.292, 14.465], [5.05, 5.353, 19.284], [3.085, 1.185, 19.703], [10.089, 2.936, 23.452], [8.326, 6.778, 17.752], [6.602, 8.13, 17.325], [9.808, 9.466, 12.46], [10.459, 2.253, 16.112], [5.514, 3.532, 14.526], [1.608, 3.158, 14.819], [4.463, 3.61, 18.349], [1.387, 8.88, 17.82], [0.723, 6.552, 15.287], [7.448, 8.98, 11.128], [7.171, 5.62, 12.915], [10.397, 4.584, 15.014], [10.015, 10.518, 16.114], [7.759, 3.954, 13.954], [3.788, 6.302, 14.286], [1.148, 0.989, 17.875], [8.717, 9.514, 17.528], [8.382, 1.174, 15.152], [8.202, 7.423, 13.113], [3.469, 4.305, 14.848], [4.389, 10.552, 15.73]]}, "notes_on_the_results": {"known_limit": "Where our DFT code holds a lanthanide's 4f shell in the core, it uses pslibrary's PAW files with an added f projector. That projector was set by agreement with VASP, so a repeat in VASP isn't wholly independent. "}, "run_times": ["melt and quench of 2 cells with the learned potential PET-MAD, 64 runs (164 atoms): 3,390 to 8,119 s each on 4 vCPUs (AMD EPYC).", "r²SCAN relaxation in our DFT code, 128 runs (164 atoms): 139 to 1,400 s each on 16 vCPUs (AMD EPYC, Intel Xeon).", "HSE06 single point in our DFT code, 4 runs (164 atoms): 642 to 1,086 s each on 16 vCPUs (AMD EPYC, Intel Xeon)."]}